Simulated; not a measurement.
{"formula": "In2GaAs3", "space_group": "I-4m2", "property": "band gap", "method": {"name": "HSE06, without phonons or spin–orbit coupling, but for the values that name the coupling", "program": "dft"}, "notes": ["The change that spin–orbit coupling makes to the gap is from HSE06 made self-consistent with it.", "In our tests on 16 gaps under 4 eV, HSE06 with the coupling was 0.2 eV narrower than measured on average, and it can be 1 eV narrower in an ionic crystal."], "values": {"band_gap_eV": 0.59, "gap_type": "direct", "valence_top_at": "Γ", "conduction_bottom_at": "Γ", "least_direct_gap_eV": 0.59, "band_gap_with_spin_orbit_eV": 0.46, "least_direct_gap_with_spin_orbit_eV": 0.46}, "structure": {"cell": {"a": 4.19, "c": 17.896}, "sites": [["In", "4e", 0, 0, 0.3372], ["Ga", "2a", 0, 0, 0], ["As", "2c", 0, 0.5, 0.25], ["As", "4f", 0, 0.5, 0.5748]], "relaxed_in": "r²SCAN+rVV10", "starting_structure": "a calculated one from the Materials Project"}, "ground_state": {"method": "r²SCAN+rVV10", "program": "dft", "energy_above_hull_meV_per_atom": 21, "band_gap_eV": 0.25, "magnetic_order": "none"}, "notes_on_the_results": {"on_the_method": {"known_error": "In our tests on 27 semiconductors to which it gave under 1 eV, HSE06 missed the measured gap by 0.2 eV on average."}}, "run_times": {"this_property": ["HSE06 single point (6 atoms, 147 k-points): 33 s on 16 vCPUs (AMD EPYC).", "HSE06 single point with band energies (6 atoms, 147 k-points, bands at 3 k-points): 75 s on 16 vCPUs (AMD EPYC).", "r²SCAN+SOC single point with band energies (6 atoms, 72 k-points, with a search for the band edges): 53 s on 16 vCPUs (AMD EPYC).", "HSE06+SOC single point (6 atoms, 147 k-points): 4.5 min on 16 vCPUs (Intel Xeon).", "HSE06+SOC single point with band energies (6 atoms, 147 k-points, bands at 3 k-points): 6.7 min on 16 vCPUs (AMD EPYC).", "r²SCAN single point, 2 runs (6 atoms): 6 s (243 k-points) and 8 s (64 k-points) on 4 vCPUs.", "r²SCAN single point with band energies, 3 runs (6 atoms, 144 k-points): from 6 s (bands at 3 k-points) to 35 s (bands at 87 k-points) on 4 vCPUs, summing to 48 s.", "Together these used 3.8 vCPU-hours."]}}